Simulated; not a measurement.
{"material": "amorphous Zr₀.₉Al₀.₁O₁.₉₅ on Si", "family": "amorphous insulators on silicon, germanium and other cubic channels", "design": {"channel": "Si", "host": "Zr", "guest": "Al", "share": 0.1, "nitrogen": 0}, "what": "one periodic stack of amorphous Zr₀.₉Al₀.₁O₁.₉₅ and Si(001), with two interfaces", "formula": "Al4Zr34O90Si88", "method": "A stack is periodic, with two abrupt interfaces on Si(001), and has no native oxide, interlayer, hydrogen or fixed charge. The insulator has just enough extra anions to take the electrons of the faces' cut bonds. The insulator was melted and quenched between the faces by the learned potential PET-MAD, with every mass set to 25 u, under restraints that keep the channel whole, its back bonds free of anions, the anions apart and the film unpolarised. Then r²SCAN relaxed it for up to about eight steps at one k-point, with the channel's inner planes held, and lined up the two sides by the potentials at their atoms. The insulator's edges are medians over 6 cells of the glass alone, which PET-MAD quenched and r²SCAN relaxed. They are from PBE0 with 1/ε∞ of exact exchange, in one snapshot of PET-MAD's zero-point and 300 K vibrations. The channel's edges are HSE06's at r²SCAN's lattice, with the valence edge raised as spin–orbit coupling raises r²SCAN's. The code is our DFT code, but for the channel's lattice and spin–orbit shift and the glass's ε∞, which are VASP's.", "check_against_measurements": {"summary": "This method failed its check, against internal photoemission from one group on 12 channels and photoemission from seven groups on silicon. Between channels, a change in the insulator's conduction edge over the channel's valence edge was 0.68 eV off (root mean square), where 0.5 was allowed and predicting no change gives 0.70. A change of insulator was 0.69 eV off for electrons, against 0.64, and 0.87 for holes, against 0.92. Without silica, both were about twice as far off as predicting no change. Against internal photoemission, the conduction edges of insulators other than silica lay 0.5 eV too low on silicon, on average, and 0.5 eV too high on germanium. Barriers for holes were 0.7 eV too high on average, and Al₂O₃'s and HfO₂'s on silicon 0.9 to 2.3 eV too high. Nine of the alloy channels weren't compared, SiGe among them. The channel's gap, which the barrier for electrons subtracts, is unchecked, as are the density, the permittivity and the bonds.", "properties": {}}, "caveats": ["The potential feels no long-range field, and it sets where the ions near the interface end up, and so the interface's dipole. Melting eight pairs again in r²SCAN moved their mean barriers by up to 0.7 eV, and the standard errors leave that out.", "A stack has a gap if r²SCAN gives it over 0.3 eV at its one k-point. The others are averaged in, and the mean is unsound if they are the majority.", "By our own rule, a cell is partly crystallised if its cations' strongest Bragg peak is over half a perfect crystal's. Glassy ones have 0.15 to 0.4 of it, and some lie between.", "The hybrid's gaps of these glasses can miss those of real films by about 2 eV either way. Silica's is 9.9 eV against a measured 8.9 (Afanas'ev and Stesmans, 2000)."], "why_null": "On silicon, melts by this potential put the conduction edges of Al₂O₃, AlN and ZrO₂ 0.9 to 1.7 eV below those from internal photoemission, so such melts' barriers are left null where the cations are mostly Al or mostly Zr.", "against_photoemission": "This very pair wasn't compared. In the check's ZrO₂ on Si, the insulator's conduction edge over the channel's valence edge is 0.57 eV below the median of 3 series of measurements (whose values span 1.0 eV), and the barrier for holes is 0.30 eV above the median of 3 series of measurements (whose values span 0.6 eV). This design may miss by another amount.", "this_stack": {"electron_barrier_ev": null, "hole_barrier_ev": null, "r2scan_gap_at_one_k_point_ev": 1.237}, "mean_of_all_stacks": {"electron_barrier_ev": null, "hole_barrier_ev": null, "percent_with_a_gap": 100.0}, "partly_crystallised": false, "strongest_bragg_peak_of_the_cations": 0.301, "mean_atom_of_the_channel_faces": {"bonds_to_insulator_anions": 2.0, "bonds_to_insulator_cations": 0.0, "bonds_along_the_face": 0.0, "share_with_under_four_bonds": 0.0}, "largest_force_left_ev_angstrom": 0.116, "quench_ps": 13.8, "structure_from_learned_potential": {"lattice_angstrom": [[10.88, 0.0, 0.0], [0.0, 10.88, 0.0], [0.0, 0.0, 30.22]], "sites_fractional": [["Si", 0.9603, 0.9895, 0.4588], ["Si", 0.2621, 0.2839, 0.4507], ["Si", 0.0118, 0.5264, 0.4538], ["Si", 0.2349, 0.718, 0.4535], ["Si", 0.512, 0.0199, 0.4514], ["Si", 0.7118, 0.2291, 0.4422], ["Si", 0.4796, 0.4814, 0.4471], ["Si", 0.7477, 0.7842, 0.4539], ["Si", 0.1147, 0.3822, 0.4061], ["Si", 0.3641, 0.127, 0.4087], ["Si", 0.118, 0.8759, 0.4148], ["Si", 0.3699, 0.6228, 0.4032], ["Si", 0.612, 0.3734, 0.3995], ["Si", 0.8678, 0.1209, 0.4051], ["Si", 0.6164, 0.8815, 0.4039], ["Si", 0.8651, 0.6335, 0.4107], ["Si", 0.9972, 0.2482, 0.3615], ["Si", 0.2424, 0.9964, 0.3642], ["Si", 0.9974, 0.7527, 0.3639], ["Si", 0.2458, 0.4972, 0.3592], ["Si", 0.4893, 0.2429, 0.3586], ["Si", 0.7481, 0.9978, 0.3589], ["Si", 0.4975, 0.7487, 0.3601], ["Si", 0.7497, 0.5026, 0.3617], ["Si", 0.125, 0.125, 0.315], ["Si", 0.375, 0.375, 0.315], ["Si", 0.125, 0.625, 0.315], ["Si", 0.375, 0.875, 0.315], ["Si", 0.625, 0.125, 0.315], ["Si", 0.875, 0.375, 0.315], ["Si", 0.625, 0.625, 0.315], ["Si", 0.875, 0.875, 0.315], ["Si", 0.0, 0.0, 0.27], ["Si", 0.25, 0.25, 0.27], ["Si", 0.0, 0.5, 0.27], ["Si", 0.25, 0.75, 0.27], ["Si", 0.5, 0.0, 0.27], ["Si", 0.75, 0.25, 0.27], ["Si", 0.5, 0.5, 0.27], ["Si", 0.75, 0.75, 0.27], ["Si", 0.125, 0.375, 0.225], ["Si", 0.375, 0.125, 0.225], ["Si", 0.125, 0.875, 0.225], ["Si", 0.375, 0.625, 0.225], ["Si", 0.625, 0.375, 0.225], ["Si", 0.875, 0.125, 0.225], ["Si", 0.625, 0.875, 0.225], ["Si", 0.875, 0.625, 0.225], ["Si", 0.0, 0.25, 0.18], ["Si", 0.25, 0.0, 0.18], ["Si", 0.0, 0.75, 0.18], ["Si", 0.25, 0.5, 0.18], ["Si", 0.5, 0.25, 0.18], ["Si", 0.75, 0.0, 0.18], ["Si", 0.5, 0.75, 0.18], ["Si", 0.75, 0.5, 0.18], ["Si", 0.125, 0.125, 0.135], ["Si", 0.375, 0.375, 0.135], ["Si", 0.125, 0.625, 0.135], ["Si", 0.375, 0.875, 0.135], ["Si", 0.625, 0.125, 0.135], ["Si", 0.875, 0.375, 0.135], ["Si", 0.625, 0.625, 0.135], ["Si", 0.875, 0.875, 0.135], ["Si", 0.0026, 0.9961, 0.0904], ["Si", 0.252, 0.2527, 0.0877], ["Si", 0.9999, 0.4964, 0.088], ["Si", 0.2527, 0.7522, 0.09], ["Si", 0.4989, 0.9993, 0.0871], ["Si", 0.7534, 0.2506, 0.0893], ["Si", 0.5051, 0.494, 0.0896], ["Si", 0.7491, 0.7534, 0.0879], ["Si", 0.1231, 0.3701, 0.04], ["Si", 0.384, 0.1358, 0.0409], ["Si", 0.1283, 0.8766, 0.0439], ["Si", 0.383, 0.6261, 0.0476], ["Si", 0.634, 0.3752, 0.0419], ["Si", 0.8795, 0.1209, 0.046], ["Si", 0.6176, 0.8692, 0.0394], ["Si", 0.8798, 0.6299, 0.0437], ["Si", 0.0207, 0.2119, 0.9954], ["Si", 0.2443, 0.0165, 0.0012], ["Si", 0.0267, 0.7301, 0.9974], ["Si", 0.239, 0.5263, 0.0047], ["Si", 0.5386, 0.2333, 0.9921], ["Si", 0.7363, 0.016, 0.0017], ["Si", 0.5189, 0.7103, 0.9932], ["Si", 0.7445, 0.52, 0.9983], ["O", 0.052, 0.7153, 0.6358], ["O", 0.7297, 0.5275, 0.7669], ["O", 0.8157, 0.4645, 0.9563], ["Zr", 0.3845, 0.4419, 0.8028], ["O", 0.3715, 0.384, 0.4626], ["O", 0.4942, 0.2729, 0.7019], ["O", 0.4206, 0.6285, 0.812], ["O", 0.2113, 0.2611, 0.5006], ["O", 0.4136, 0.4581, 0.8714], ["O", 0.6144, 0.4213, 0.6444], ["O", 0.1671, 0.1516, 0.761], ["O", 0.8731, 0.2827, 0.5602], ["Zr", 0.6358, 0.4231, 0.712], ["O", 0.3229, 0.7419, 0.4963], ["O", 0.1552, 0.9485, 0.9041], ["O", 0.9879, 0.0635, 0.5046], ["O", 0.235, 0.6251, 0.7514], ["O", 0.7474, 0.2817, 0.8895], ["Zr", 0.9027, 0.2411, 0.7125], ["O", 0.5116, 0.2853, 0.9423], ["O", 0.6544, 0.2117, 0.6073], ["Zr", 0.6485, 0.0257, 0.6199], ["O", 0.5198, 0.6443, 0.5727], ["O", 0.487, 0.8267, 0.7575], ["O", 0.3919, 0.0759, 0.7384], ["O", 0.5998, 0.8792, 0.5795], ["O", 0.9487, 0.0377, 0.882], ["Zr", 0.9712, 0.1231, 0.5673], ["Zr", 0.2652, 0.3407, 0.5569], ["Zr", 0.2303, 0.4568, 0.9027], ["O", 0.2577, 0.0405, 0.6711], ["O", 0.6787, 0.0356, 0.8682], ["O", 0.4577, 0.7248, 0.9438], ["O", 0.9636, 0.6258, 0.7544], ["Zr", 0.2611, 0.2064, 0.7067], ["Zr", 0.2875, 0.03, 0.7985], ["O", 0.1391, 0.6325, 0.9904], ["Zr", 0.4634, 0.7979, 0.5348], ["O", 0.4513, 0.3899, 0.5706], ["O", 0.759, 0.312, 0.4814], ["Al", 0.8796, 0.4914, 0.747], ["O", 0.9648, 0.3587, 0.7645], ["O", 0.6469, 0.1281, 0.9802], ["Zr", 0.7838, 0.8278, 0.5544], ["O", 0.7641, 0.7181, 0.6146], ["Zr", 0.7971, 0.106, 0.9083], ["O", 0.5372, 0.5316, 0.4925], ["O", 0.7312, 0.9879, 0.6747], ["Zr", 0.8987, 0.4195, 0.8984], ["O", 0.8677, 0.5337, 0.8485], ["Zr", 0.783, 0.3626, 0.6162], ["O", 0.2309, 0.8705, 0.7594], ["O", 0.392, 0.6049, 0.652], ["Zr", 0.1048, 0.2907, 0.8054], ["Zr", 0.1106, 0.1432, 0.9016], ["O", 0.1074, 0.2791, 0.5861], ["Zr", 0.5842, 0.6715, 0.7643], ["O", 0.3284, 0.9485, 0.9643], ["Zr", 0.5725, 0.3488, 0.8846], ["O", 0.9298, 0.4945, 0.6142], ["O", 0.2219, 0.2804, 0.9147], ["Zr", 0.5043, 0.6447, 0.877], ["O", 0.2029, 0.507, 0.589], ["O", 0.3271, 0.8312, 0.5845], ["O", 0.1264, 0.6191, 0.4668], ["Al", 0.5584, 0.499, 0.5487], ["O", 0.088, 0.2784, 0.6897], ["O", 0.9521, 0.4735, 0.4985], ["Zr", 0.3264, 0.8504, 0.9071], ["Zr", 0.2366, 0.6768, 0.619], ["O", 0.4916, 0.8447, 0.8738], ["Zr", 0.234, 0.7255, 0.8116], ["O", 0.4688, 0.0535, 0.816], ["O", 0.7157, 0.4602, 0.5573], ["O", 0.7459, 0.7935, 0.7677], ["O", 0.5023, 0.8457, 0.6639], ["O", 0.6725, 0.7646, 0.5015], ["Zr", 0.0875, 0.7222, 0.7094], ["O", 0.2982, 0.3492, 0.6574], ["O", 0.6367, 0.7047, 0.8305], ["Zr", 0.5538, 0.166, 0.7637], ["O", 0.1182, 0.0282, 0.5884], ["Zr", 0.3722, 0.8949, 0.7088], ["O", 0.7099, 0.2611, 0.7367], ["O", 0.1323, 0.1088, 0.9786], ["O", 0.148, 0.5456, 0.6762], ["O", 0.6303, 0.5147, 0.8912], ["O", 0.9291, 0.7273, 0.5549], ["Zr", 0.9942, 0.8523, 0.8892], ["Al", 0.9205, 0.6581, 0.6074], ["O", 0.6676, 0.0256, 0.7705], ["O", 0.8306, 0.4301, 0.6939], ["O", 0.6172, 0.1241, 0.4619], ["O", 0.2072, 0.4334, 0.8286], ["O", 0.6288, 0.6304, 0.6965], ["Zr", 0.084, 0.3957, 0.6362], ["O", 0.9597, 0.2284, 0.945], ["Zr", 0.4815, 0.2714, 0.6286], ["O", 0.0575, 0.4948, 0.912], ["Zr", 0.3143, 0.5042, 0.7028], ["O", 0.3369, 0.1886, 0.5851], ["O", 0.2858, 0.6776, 0.8817], ["O", 0.8951, 0.2348, 0.6437], ["Zr", 0.5769, 0.6978, 0.6387], ["O", 0.2, 0.1447, 0.8412], ["O", 0.9107, 0.0866, 0.7433], ["O", 0.2862, 0.3594, 0.7506], ["Zr", 0.855, 0.6868, 0.8148], ["O", 0.9862, 0.7724, 0.9479], ["O", 0.4728, 0.9523, 0.4972], ["Zr", 0.8122, 0.9391, 0.7302], ["O", 0.6343, 0.6164, 0.9841], ["O", 0.2841, 0.8852, 0.8396], ["Al", 0.8298, 0.394, 0.5213], ["O", 0.8544, 0.8833, 0.4744], ["O", 0.2455, 0.7878, 0.6757], ["Zr", 0.6109, 0.9169, 0.8264], ["O", 0.8347, 0.8256, 0.8566], ["O", 0.8064, 0.9761, 0.9564], ["O", 0.4796, 0.5062, 0.7437], ["O", 0.3122, 0.4874, 0.9606], ["O", 0.8213, 0.0026, 0.5781], ["O", 0.0543, 0.7443, 0.8343], ["O", 0.0041, 0.2783, 0.8599], ["Zr", 0.2876, 0.0171, 0.6073], ["O", 0.5197, 0.3088, 0.8118], ["O", 0.4766, 0.0795, 0.6346], ["O", 0.9648, 0.8487, 0.7123]]}, "structure_after_r2scan": {"lattice_angstrom": [[10.88, 0.0, 0.0], [0.0, 10.88, 0.0], [0.0, 0.0, 30.22]], "sites_fractional": [["Si", 0.9646, 0.9864, 0.4573], ["Si", 0.2641, 0.2824, 0.45], ["Si", 0.0175, 0.5279, 0.4539], ["Si", 0.2386, 0.7179, 0.4529], ["Si", 0.5173, 0.0206, 0.452], ["Si", 0.7143, 0.2282, 0.4425], ["Si", 0.4785, 0.4789, 0.4479], ["Si", 0.752, 0.7833, 0.4526], ["Si", 0.1173, 0.3826, 0.4063], ["Si", 0.3677, 0.1265, 0.4093], ["Si", 0.1214, 0.8754, 0.4148], ["Si", 0.3718, 0.6214, 0.4035], ["Si", 0.6126, 0.3723, 0.4005], ["Si", 0.8699, 0.1206, 0.4056], ["Si", 0.6181, 0.8819, 0.404], ["Si", 0.8683, 0.6324, 0.4109], ["Si", 0.9985, 0.2485, 0.3615], ["Si", 0.2445, 0.9974, 0.364], ["Si", 0.9989, 0.7527, 0.3636], ["Si", 0.2471, 0.4974, 0.359], ["Si", 0.4907, 0.2437, 0.3587], ["Si", 0.7495, 0.9988, 0.3588], ["Si", 0.4983, 0.7485, 0.3601], ["Si", 0.7498, 0.5022, 0.3618], ["Si", 0.125, 0.125, 0.315], ["Si", 0.375, 0.375, 0.315], ["Si", 0.125, 0.625, 0.315], ["Si", 0.375, 0.875, 0.315], ["Si", 0.625, 0.125, 0.315], ["Si", 0.875, 0.375, 0.315], ["Si", 0.625, 0.625, 0.315], ["Si", 0.875, 0.875, 0.315], ["Si", 0.0, 0.0, 0.27], ["Si", 0.25, 0.25, 0.27], ["Si", 0.0, 0.5, 0.27], ["Si", 0.25, 0.75, 0.27], ["Si", 0.5, 0.0, 0.27], ["Si", 0.75, 0.25, 0.27], ["Si", 0.5, 0.5, 0.27], ["Si", 0.75, 0.75, 0.27], ["Si", 0.125, 0.375, 0.225], ["Si", 0.375, 0.125, 0.225], ["Si", 0.125, 0.875, 0.225], ["Si", 0.375, 0.625, 0.225], ["Si", 0.625, 0.375, 0.225], ["Si", 0.875, 0.125, 0.225], ["Si", 0.625, 0.875, 0.225], ["Si", 0.875, 0.625, 0.225], ["Si", 0.0, 0.25, 0.18], ["Si", 0.25, 0.0, 0.18], ["Si", 0.0, 0.75, 0.18], ["Si", 0.25, 0.5, 0.18], ["Si", 0.5, 0.25, 0.18], ["Si", 0.75, 0.0, 0.18], ["Si", 0.5, 0.75, 0.18], ["Si", 0.75, 0.5, 0.18], ["Si", 0.125, 0.125, 0.135], ["Si", 0.375, 0.375, 0.135], ["Si", 0.125, 0.625, 0.135], ["Si", 0.375, 0.875, 0.135], ["Si", 0.625, 0.125, 0.135], ["Si", 0.875, 0.375, 0.135], ["Si", 0.625, 0.625, 0.135], ["Si", 0.875, 0.875, 0.135], ["Si", 0.0043, 0.995, 0.0907], ["Si", 0.2528, 0.2519, 0.0878], ["Si", 0.0004, 0.4962, 0.0882], ["Si", 0.2531, 0.7514, 0.09], ["Si", 0.4992, 0.9986, 0.0877], ["Si", 0.7537, 0.2509, 0.0899], ["Si", 0.5055, 0.4936, 0.0897], ["Si", 0.7498, 0.752, 0.0882], ["Si", 0.1233, 0.3694, 0.0402], ["Si", 0.3857, 0.1348, 0.0412], ["Si", 0.1289, 0.8755, 0.0435], ["Si", 0.3826, 0.6243, 0.0476], ["Si", 0.6355, 0.3754, 0.0421], ["Si", 0.8808, 0.1213, 0.0475], ["Si", 0.6167, 0.8674, 0.0403], ["Si", 0.8814, 0.6303, 0.0437], ["Si", 0.0225, 0.2103, 0.9966], ["Si", 0.2463, 0.0152, 0.0018], ["Si", 0.028, 0.7295, 0.9972], ["Si", 0.2388, 0.5246, 0.0048], ["Si", 0.5415, 0.2324, 0.9937], ["Si", 0.7379, 0.0142, 0.005], ["Si", 0.5207, 0.7076, 0.9945], ["Si", 0.7473, 0.5194, 0.999], ["O", 0.0618, 0.7074, 0.6345], ["O", 0.7377, 0.5187, 0.7666], ["O", 0.8206, 0.4655, 0.9567], ["Zr", 0.3931, 0.4348, 0.8022], ["O", 0.3703, 0.3839, 0.467], ["O", 0.5031, 0.2674, 0.7], ["O", 0.4268, 0.6229, 0.8115], ["O", 0.2121, 0.2508, 0.4995], ["O", 0.4192, 0.4526, 0.8712], ["O", 0.6245, 0.4157, 0.6436], ["O", 0.1833, 0.1465, 0.7617], ["O", 0.8828, 0.2791, 0.5592], ["Zr", 0.6427, 0.4148, 0.7111], ["O", 0.3304, 0.7399, 0.4954], ["O", 0.1551, 0.9397, 0.9036], ["O", 0.9966, 0.0586, 0.5034], ["O", 0.2398, 0.6222, 0.7508], ["O", 0.7524, 0.2805, 0.8914], ["Zr", 0.9117, 0.2327, 0.711], ["O", 0.5149, 0.2826, 0.9434], ["O", 0.6677, 0.2073, 0.6078], ["Zr", 0.6616, 0.0209, 0.6183], ["O", 0.5297, 0.6394, 0.5728], ["O", 0.4956, 0.8178, 0.7541], ["O", 0.4058, 0.0699, 0.7384], ["O", 0.6134, 0.8719, 0.5792], ["O", 0.9478, 0.035, 0.8857], ["Zr", 0.9829, 0.1194, 0.5653], ["Zr", 0.2761, 0.3374, 0.5532], ["Zr", 0.2362, 0.4475, 0.9026], ["O", 0.2736, 0.036, 0.6693], ["O", 0.6821, 0.031, 0.8741], ["O", 0.4588, 0.7228, 0.9448], ["O", 0.9707, 0.6156, 0.7542], ["Zr", 0.2737, 0.2006, 0.7064], ["Zr", 0.3022, 0.0256, 0.7997], ["O", 0.1406, 0.6318, 0.9899], ["Zr", 0.4739, 0.7916, 0.5323], ["O", 0.4626, 0.3852, 0.57], ["O", 0.7641, 0.3127, 0.481], ["Al", 0.8867, 0.481, 0.7466], ["O", 0.9715, 0.348, 0.7638], ["O", 0.6513, 0.1276, 0.982], ["Zr", 0.7943, 0.8243, 0.5522], ["O", 0.7751, 0.7131, 0.614], ["Zr", 0.799, 0.1061, 0.9137], ["O", 0.5402, 0.532, 0.4927], ["O", 0.7395, 0.9891, 0.6752], ["Zr", 0.9028, 0.4169, 0.8992], ["O", 0.8742, 0.5337, 0.8494], ["Zr", 0.7929, 0.3587, 0.615], ["O", 0.2465, 0.8683, 0.7611], ["O", 0.3993, 0.6002, 0.6518], ["Zr", 0.1103, 0.2802, 0.8057], ["Zr", 0.113, 0.1363, 0.9023], ["O", 0.1196, 0.2756, 0.5838], ["Zr", 0.5929, 0.6664, 0.7629], ["O", 0.3276, 0.9504, 0.9632], ["Zr", 0.5772, 0.3437, 0.8855], ["O", 0.9411, 0.4888, 0.6143], ["O", 0.2266, 0.2721, 0.9153], ["Zr", 0.5095, 0.6399, 0.8764], ["O", 0.2158, 0.5015, 0.5883], ["O", 0.3376, 0.8245, 0.5838], ["O", 0.1314, 0.62, 0.4682], ["Al", 0.5676, 0.4955, 0.548], ["O", 0.0989, 0.2688, 0.6899], ["O", 0.9602, 0.4731, 0.4988], ["Zr", 0.3338, 0.8459, 0.9077], ["Zr", 0.2481, 0.6713, 0.6171], ["O", 0.5032, 0.8371, 0.8743], ["Zr", 0.2411, 0.7241, 0.8111], ["O", 0.4822, 0.0481, 0.8169], ["O", 0.7251, 0.4564, 0.5572], ["O", 0.7553, 0.7817, 0.7649], ["O", 0.5087, 0.8402, 0.6625], ["O", 0.6789, 0.7588, 0.5007], ["Zr", 0.0929, 0.7105, 0.7068], ["O", 0.3059, 0.3428, 0.6574], ["O", 0.645, 0.6974, 0.8297], ["Zr", 0.5674, 0.1547, 0.7649], ["O", 0.1286, 0.0265, 0.5888], ["Zr", 0.3789, 0.8897, 0.7076], ["O", 0.7181, 0.2524, 0.7371], ["O", 0.1332, 0.1073, 0.9796], ["O", 0.154, 0.535, 0.6757], ["O", 0.6336, 0.5108, 0.8923], ["O", 0.9374, 0.7221, 0.5537], ["Zr", 0.9948, 0.8505, 0.8888], ["Al", 0.9301, 0.6515, 0.6058], ["O", 0.6846, 0.0162, 0.7743], ["O", 0.8372, 0.42, 0.6938], ["O", 0.6214, 0.1244, 0.4643], ["O", 0.2163, 0.4191, 0.8285], ["O", 0.6363, 0.6232, 0.6953], ["Zr", 0.0942, 0.3844, 0.6353], ["O", 0.962, 0.2279, 0.9463], ["Zr", 0.4918, 0.2664, 0.6268], ["O", 0.0639, 0.4876, 0.9122], ["Zr", 0.3209, 0.4995, 0.702], ["O", 0.3459, 0.187, 0.5832], ["O", 0.2931, 0.6736, 0.8808], ["O", 0.9127, 0.2348, 0.6419], ["Zr", 0.5872, 0.6936, 0.6374], ["O", 0.2025, 0.1339, 0.8423], ["O", 0.9223, 0.0789, 0.7419], ["O", 0.2971, 0.3558, 0.7495], ["Zr", 0.8642, 0.6808, 0.8125], ["O", 0.9844, 0.7693, 0.9474], ["O", 0.4803, 0.9505, 0.4981], ["Zr", 0.8211, 0.9323, 0.7295], ["O", 0.6366, 0.6152, 0.9845], ["O", 0.2948, 0.8816, 0.8411], ["Al", 0.8388, 0.3913, 0.5204], ["O", 0.8576, 0.8821, 0.4747], ["O", 0.2521, 0.7792, 0.6761], ["Zr", 0.6345, 0.9073, 0.8311], ["O", 0.8353, 0.8318, 0.8511], ["O", 0.8097, 0.9727, 0.9602], ["O", 0.4881, 0.5005, 0.7432], ["O", 0.3122, 0.4833, 0.9608], ["O", 0.8336, 0.9982, 0.5777], ["O", 0.0592, 0.7439, 0.8337], ["O", 0.0094, 0.2724, 0.8603], ["Zr", 0.3001, 0.0135, 0.6048], ["O", 0.5268, 0.3022, 0.8119], ["O", 0.4884, 0.0749, 0.6307], ["O", 0.9718, 0.8387, 0.7123]]}, "definitions": "The barrier for holes is the channel's valence edge less the insulator's, and that for electrons is the insulator's conduction edge less the channel's. By our own rule, the glass's valence edge passes over one filled level for every 20 anions, which in oxides usually puts it 0.2 to 0.7 eV under the highest, and with nitrogen can put it further. Its conduction edge passes over up to as many empty levels that are spread over fewer than ten atoms.", "run_times": ["r²SCAN and HSE06 on the channel's crystal in our DFT code (8 atoms): 26 s on 16 vCPUs (Intel Xeon).", "melt, quench and vibrations of the glass with PET-MAD, 6 runs (103 atoms): 2,084 to 2,220 s each on 4 vCPUs (AMD EPYC).", "r²SCAN relaxation of the glass in our DFT code, 6 runs (103 atoms): 127 to 911 s each on 16 vCPUs (AMD EPYC, Intel Xeon).", "levels of the glass in our DFT code, once with HSE06 and twice with dielectric-dependent PBE0, 6 runs (103 atoms): 203 to 425 s each on 16 vCPUs (AMD EPYC, Intel Xeon).", "melt and quench of the insulator on the channel with PET-MAD, 10 runs (216 atoms): 634 to 1,511 s each on 16 vCPUs (AMD EPYC, Intel Xeon).", "r²SCAN relaxation of the stack in our DFT code, 10 runs (216 atoms): 93 to 169 s each on 16 vCPUs (AMD EPYC, Intel Xeon)."]}